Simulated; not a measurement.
{"formula": "CsRbC2", "space_group": "Pnma", "property": "relaxed structure and formation energy", "method": {"name": "r²SCAN", "program": "dft", "known_error": "On alloys and other crystals with few anions or none in our tests, it missed measured formation enthalpies by 0.05 eV per atom and volumes by 1.5% on average. Its competing phases and elements may have used any of our builds. Put on one zero, their energies agreed within 0.13 meV per atom in nine of ten, but about one magnetic run in fifty ended in another state."}, "notes": ["The hull is built from a list of measured and predicted phases of these elements, in the same method. Most of those were relaxed by a learned potential and then loosely by DFT, which in a few left the potential's cell as it was.", "The formation energy is relative to bcc Cs, bcc Rb and graphite.", "Our list of phases has no other structure of this formula, so none was compared.", "The gap in r²SCAN is typically 20 to 30% too narrow, by our tests."], "values": {"formation_energy_eV_per_atom": 0.173, "energy_above_hull_meV_per_atom": 222, "cohesive_energy_eV_per_atom": 3.99, "band_gap_eV": 3.81, "gap_is_direct": false, "least_direct_gap_eV": 3.83, "density_g_per_cm3": 3.42, "volume_Å3_per_atom": 29.43, "magnetic_order": "none", "dimensions_of_bonding": 3, "is_polar": false, "nearest_neighbours_Å": {"C–C": 1.26, "Rb–C": 3.11, "Cs–C": 3.36}, "neighbours": {"Cs": "6 C (2 at 3.36, 2 at 3.45 and 2 at 3.59 Å)", "Rb": "6 C (2 at 3.11, 2 at 3.15 and 2 at 3.17 Å)", "C": "1 C at 1.26 Å, 3 Rb (1 at 3.11, 1 at 3.15 and 1 at 3.17 Å) and 3 Cs (1 at 3.36, 1 at 3.45 and 1 at 3.59 Å)"}, "shortest_distances_of_other_pairs_Å": {"Cs–Rb": 3.99}, "lowest_mixture_of_other_formulas": [{"formula": "CsC8", "space_group": "Fddd", "share_of_atoms": 0.562, "formation_energy_eV_per_atom": -0.08, "structure_is_by_analogy": true}, {"formula": "Cs5Rb", "space_group": "Cmmm", "share_of_atoms": 0.225, "formation_energy_eV_per_atom": -0.018, "structure_is_from": "Alexandria"}, {"formula": "Rb", "share_of_atoms": 0.212}], "energy_above_that_mixture_meV_per_atom": 222}, "structure": {"cell": {"a": 8.257, "b": 5.997, "c": 9.51}, "sites": [["Cs", "4c", 0.0292, 0.25, 0.1761], ["Rb", "4c", 0.1387, 0.25, 0.5885], ["C", "8d", 0.2371, 0.6449, 0.3941]], "relaxed_in": "r²SCAN", "before_relaxation": {"source": "a calculated one from the Materials Project", "space_group": "Pnma", "cell": {"a": 8.442, "b": 6.124, "c": 9.523}, "sites": [["Cs", "4c", 0.0128, 0.25, 0.1784], ["Rb", "4c", 0.1464, 0.25, 0.5898], ["C", "8d", 0.2279, 0.6462, 0.3976]]}}, "notes_on_the_results": {"notes": ["DFT reaches this structure both by itself and after a learned potential has taken the relaxation's first steps. No distortion of lower symmetry was looked for, except any that an order of spins or orbitals brings, so the crystal may be unstable against one.", "The relaxed crystal is itself among the listed phases, one from the Materials Project, and the Materials Project or the COD lists a sample in its space group.", "No moments survive from a start with parallel spins.", "The band gap is indirect, from a point near k = (0, 0.4, 0) to a point near k = (0, 0.49, 0.33). At their nearest, the two edges' k-points lie 0.23 Å⁻¹ apart. The least direct gap lies at a point near k = (0, 0.47, 0.31). Here k is in the reciprocal axes of the conventional cell."]}, "run_times": {"relaxation_and_ground_state": ["r²SCAN single point, 3 runs (16 atoms): from 10 s (90 k-points) to 15 s (24 k-points, spin-polarised) on 4 vCPUs (AMD EPYC), summing to 40 s.", "r²SCAN relaxation, 2 runs (16 atoms): 9 s (12 k-points, 4 steps) and 13 s (24 k-points, 5 steps) on 4 vCPUs (AMD EPYC).", "r²SCAN single point with band energies, 2 runs (16 atoms, 24 k-points): 8 s (bands at 33 k-points) and 10 s (bands at 58 k-points) on 16 vCPUs (AMD EPYC).", "r²SCAN single point with band energies, 2 runs (16 atoms, 24 k-points, bands at 10 k-points): 7 to 8 s each on 4 vCPUs (AMD EPYC).", "Together these used 9.9 vCPU-minutes."]}}